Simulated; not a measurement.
{"formula": "Ag5ZnAl", "space_group": "Cmcm", "property": "optical response and colour of a metal", "method": {"name": "r²SCAN", "program": "dft", "known_error": "In our tests on 21 metals, its reflectance near 633 nm missed the measured one by 4 percentage points in the median, but by 19 to 28 in copper, TiN and AuAl₂, and in an earlier test by 38 in VN."}, "notes": ["The spectrum is that of independent particles, without local fields or spin–orbit coupling. The free electrons' damping isn't calculated, but taken as 0.1 eV. The transitions between bands are smeared by 0.1 eV, and their lifetimes, which would smooth peaks and dips, are left out.", "A reflectance is a flat surface's at normal incidence, and the colour is that of its mirror reflection in daylight. They and ε are means over polarisations. The film is free-standing and has that mean ε, and the sunlight is AM1.5G. The sphere is far smaller than the wavelength, and a value for a range is a mean over photon energy.", "r²SCAN puts the filled d bands of Ag too high, so any transitions from them begin too low, in a true metal by some tenths of an eV.", "The lowest plasmon is taken as the first energy at which ε₁ rises through zero with an ε₂ under 2, or under 5 if that zero is sharp. The strongest peak of energy loss can lie far higher. Over 8 eV ε₁ often grazes zero, so the plasmon can be many eV wide, and another zero could have counted. Its energy hasn't been tested against measurement."], "values": {"unscreened_plasma_energy_of_free_electrons_eV": 6.34, "least_unscreened_plasma_energy_over_polarisations_eV": 5.94, "polarisation_of_plasmon_and_onset": "along a", "lowest_plasmon_eV": 8.82, "interband_onset_eV": null, "reflectance_percent": {"450 nm": 67, "550 nm": 73, "633 nm": 73, "650 nm": 73}, "permittivity_at_633_nm": {"ε1": -15, "ε2": 15}, "interband_ε2": {"0.5 eV": 74, "0.75 eV": 58, "1 eV": 42, "1.25 eV": 26, "1.5 eV": 20, "2 eV": 14, "3 eV": 6.8, "5 eV": 3.3}, "plasmonic_quality_−ε1/ε2_at_633_nm": 1.0, "colour_CIELAB": {"L*": 88, "a*": -1, "b*": 4, "C*": 4}, "sunlight_absorbed_by_an_opaque_piece_percent": 24, "daylight_through_a_10_nm_film_percent": 28, "width_of_hyperbolic_range_eV": 0.0, "absorption_of_a_small_sphere_in_water_um2_per_um3": {"400 to 700 nm": 20, "700 to 1350 nm": 3.0}, "mean_interband_ε2_from_800_to_2500_nm": 42}, "structure": {"cell": {"a": 7.416, "b": 5.994, "c": 10.799}, "sites": [["Ag", "4c", 0, 0.0545, 0.25], ["Ag", "16h", 0.2, 0.3593, 0.1111], ["Zn", "4c", 0, 0.6337, 0.25], ["Al", "4a", 0, 0, 0]], "relaxed_in": "r²SCAN", "starting_structure": "a calculated one from the Alexandria database"}, "ground_state": {"method": "r²SCAN", "program": "dft", "energy_above_hull_meV_per_atom": 66, "magnetic_order": "none"}, "notes_on_the_results": {"notes": ["The free electrons' plasma energy is 6.34 eV (6.8 along a, 6.2 along b and 5.9 along c). The plasmon is given for light polarised along a, where the crystal conducts best. With the transitions between bands, the lowest plasmon lies at 8.82 eV, where that polarisation's ε₁ rises through zero and ε₂, with the free electrons' part, is 1.9.", "For light polarised along a, the ε₂ of the transitions between bands is already over 1 at 0.3 eV, the lowest energy that is looked at, so no onset is given. A clear window, in which it stays under 1 just above the plasmon, is looked for only where the plasmon lies under 5 eV.", "At 633 nm, by axis, ε is −14 + 12i along a, −10 + 17i along b and −21 + 16i along c. Depending on the polarisation, it reflects 74% along a, 66% along b and 78% along c, a contrast of 13 points by the unrounded values.", "The absorption of a small sphere of it in water has no strong, clear peak between 0.5 and 5 eV, but rises to 131 μm² per μm³ by 5 eV. The sphere's plasmon needs ε₁ near −3.5 and a small ε₂.", "From 6.97 eV to 8 eV, the highest that is looked at, ε₁ is negative for one polarisation and positive for another. But to count as hyperbolic it has to be larger in size than ε₂ in both, and no such range is 0.05 eV wide. Within that stretch it comes nearest at 7.72 eV, where ε is −0.28 + 2.4i along a, 0.11 + 2.4i along b and 0.22 + 2.4i along c."]}, "run_times": {"this_property": ["r²SCAN single point with independent-particle optics (14 atoms, 288 k-points, 144-point k-mesh for the optics, 185 bands, k·p interpolation between the k-points): 2.4 min on 4 vCPUs (AMD EPYC)."]}}